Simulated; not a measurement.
{"formula": "CrF5", "space_group": "Pbcm", "property": "band gap and magnetic moments under pressure", "method": {"name": "r²SCAN+U+rVV10 (U = 1 eV on Cr), from cells of slightly less and more volume with the shape and atoms relaxed, at 0 K", "program": "dft", "known_error": "In our tests of r²SCAN on nine mostly stiff crystals without moments, the gap's dE/d ln V was on average 1.0 eV from the measured one and its dE/dP 7 meV per GPa, though a soft crystal's error per GPa can be many times that, and those tests say nothing of a magnet's slopes."}, "notes": ["Its molecules, chains or layers are only weakly bound to one another, so the modulus, and any slope per GPa, is rough.", "The remaining notes are on the crystal's structure and ground state.", "In our tests on five chlorides and bromides, the gap in r²SCAN with a U was up to 1.5 eV too narrow. We have tested no fluoride, whose gap may be several eV too narrow.", "r²SCAN+U+rVV10 can choose the wrong magnetic order, or give one to a crystal that really has none."], "caution": "Some of these results are doubtful; see the notes after them.", "values": {"gap_slope_with_pressure_meV_per_GPa": -15.6, "gap_slope_with_log_volume_eV": 0.26, "least_direct_gap_slope_with_log_volume_eV": 0.25, "log_moment_slope_with_log_volume": 0.03, "hydrostatic_bulk_modulus_GPa": 16.5}, "structure": {"cell": {"a": 7.477, "b": 7.506, "c": 5.501}, "sites": [["Cr", "4d", 0.2409, 0.0885, 0.25], ["F", "4c", 0.1511, 0.25, 0], ["F", "4d", 0.0245, 0.0216, 0.25], ["F", "4d", 0.4194, 0.2278, 0.25], ["F", "8e", 0.3141, 0.5507, 0.5254]], "relaxed_in": "r²SCAN+U+rVV10 (U = 1 eV on Cr)", "starting_structure": "a calculated one from the Materials Project"}, "ground_state": {"method": "r²SCAN+U+rVV10", "program": "dft", "energy_above_hull_meV_per_atom": 0, "band_gap_eV": 1.08, "magnetic_order": "antiferromagnetic"}, "notes_on_the_results": {"notes": ["With 2% less and more volume (steps of 0.02 in ln V), and the shape and atoms relaxed, in the same magnetic order, the pressure changes by +0.37 and −0.30 GPa, which is a bulk modulus of 16.5 GPa. Each 1% of volume changes a by 0.48%, b by 0.42% and c by 0.10%.", "The r²SCAN+U+rVV10 gap changes by −5 meV when squeezed and by +5 meV when stretched, so dE/d ln V is 0.26 eV and dE/dP is −15.6 meV per GPa.", "The least direct gap changes by −5 meV when squeezed and by +5 meV when stretched, so its dE/d ln V is 0.25 eV and its dE/dP is −15.2 meV per GPa.", "The integral of the spin density's size, which is 0.22 μB per atom, changes by −0.06% when squeezed and by +0.05% when stretched, so d ln m/d ln V is 0.03.", "A slope of under 1 eV in the volume is within the method's error, so even its sign is unsure."]}, "run_times": {"this_property": ["r²SCAN+U+rVV10 relaxation in a fixed cell, 8 runs (24 atoms, 128 k-points, spin-polarised): from 31 s (1 step) to 1.8 min (6 steps) on 16 vCPUs (AMD EPYC), summing to 8.4 min.", "r²SCAN+U+rVV10 single point with band energies, 3 runs (24 atoms, 128 k-points, spin-polarised): from 36 s (bands at 49 k-points) to 39 s (bands at 50 k-points) on 16 vCPUs (AMD EPYC), summing to 1.9 min.", "Together these used 2.7 vCPU-hours."]}}